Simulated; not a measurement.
{"formula": "Ni2HfAl", "space_group": "Fm-3m", "property": "relaxed structure and ground state", "method": {"name": "BEEF-vdW", "program": "VASP 6.6.1", "in_general": "The crystal is relaxed with density functional theory in VASP, a plane-wave PAW code, using BEEF-vdW, a nonlocal van der Waals functional that was trained on molecules, solids and surfaces, with spin. DFT starts from a learned potential's guess (PET-MAD or PET-OMat) where that lies near the starting structure, and from the starting structure too where the guess goes far. A few collinear magnetic orders are tried wherever a moment survives, and the relaxation keeps the starting symmetry unless such an order lowers it. All this is at 0 K, for perfectly ordered crystals, without zero-point energy, spin–orbit coupling or a Hubbard U. VASP gives the energies, forces and stresses, and our own optimiser moves the atoms and the cell, with the stress corrected for the finite cutoff."}, "structure": {"cell": {"a": 6.11}, "sites": [["Ni", "8c", 0.25, 0.25, 0.25], ["Hf", "4a", 0, 0, 0], ["Al", "4b", 0.5, 0.5, 0.5]], "relaxed_in": "BEEF-vdW", "starting_structure": "a calculated one from the Materials Project", "before_relaxation": {"space_group": "Fm-3m", "cell": {"a": 6.03}, "sites": [["Ni", "8c", 0.25, 0.25, 0.25], ["Hf", "4a", 0, 0, 0], ["Al", "4b", 0.5, 0.5, 0.5]]}}, "values": {"volume_Å3_per_atom": 14.25, "density_g_per_cm3": 9.4, "formation_energy_eV_per_atom": -0.633, "band_gap_eV": 0.0, "magnetic_order": "none"}, "notes_on_the_results": {"notes": ["Relaxed Ni₂HfAl: space group Fm-3m, 4 atoms in the primitive cell, 14.25 Å³ per atom, 9.40 g/cm³", "Neighbours: Ni has 4 Hf at 2.65 Å, 4 Al at 2.65 Å and 6 Ni at 3.05 Å. Hf has 8 Ni at 2.65 Å and 6 Al at 3.05 Å. Al has 8 Ni at 2.65 Å and 6 Hf at 3.05 Å.", "Formation energy: −0.633 eV per atom, from ferromagnetic fcc Ni (space group Fm-3m), hcp Hf (space group P6_3/mmc) and fcc Al (space group Fm-3m).", "Magnetism: no moments. No lower state came from starting with parallel spins.", "Band gap (BEEF-vdW): none, so it is a metal. The density of states at the Fermi level, averaged over about 0.1 eV, is 0.73 per eV per atom."]}, "run_times": {"this_calculation": ["VASP, BEEF-vdW single point, 3 runs (4 atoms, light settings): from 13 s (432 k-points) to 50 s (432 k-points, spin-polarised) on 16 vCPUs, summing to 79 s.", "The learned potential PET-OMat, finite-difference Hessian to precondition DFT's relaxation, 2 runs (4 atoms): 16 to 17 s each on 4 vCPUs (Intel Xeon).", "VASP, BEEF-vdW relaxation, 2 runs (4 atoms, 3 steps): 53 s (7×7×7 k-mesh) and 2.2 min (12×12×12 k-mesh) on 16 vCPUs (Intel Xeon).", "VASP, BEEF-vdW single point with band energies (4 atoms, 9×9×9 k-mesh, bands at 72 k-points): 35 s on 16 vCPUs (Intel Xeon).", "Together these used 82 vCPU-minutes."]}}